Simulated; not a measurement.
{"formula": "SrMgAg2Ga", "space_group": "Imm2", "property": "orbital make-up of the electronic states", "method": {"name": "r²SCAN, with Löwdin's projections of the states", "program": "our DFT code", "known_error": "In our tests on 61 crystals, our DFT code and VASP agreed within 0.05 eV on a centre and 1 point on a share nine times in ten, but another choice of orbitals often changes a share by 10 to 60% of itself, and typically moves a centre by 0.1 eV, or by 0.3 for an early metal's d and 0.7 for a metal's p."}, "notes": ["Our DFT code projects the states on free atoms' orbitals, made orthogonal by Löwdin's method, and our own script averages over energy, so counts and shares are approximate.", "A shell's centre is the mean energy of the middle 80% of its filled states, over all its element's atoms, and its marks are the means around their 10% and 90% points. Its count includes its share of the bonds, so a formally empty shell has one too.", "Energies are from the Fermi level, and states are counted down to −12 eV, or −17 for Ga 4s and Ga 4p. A shell may have gaps between its marks, so its centre is a mean and needn't be a level. Weight in a distant band can pull a mark far out, and the centre too.", "Densities of states are of both spins, and are converged to about 5%, except beside narrow peaks and in dips. Those at the Fermi level are averaged over about 0.1 eV, so beside a steep edge they take in its tail.", "The rest of the states lies in shells that aren't named, such as most elements' outer s, or in no orbital, as between the atoms. Most metals' empty p shells aren't projected on, so their neighbours' counts and shares take in part of that weight.", "The empty d shell of Sr is projected on for the shares, and not for the counts.", "The d shell of Sr is wide enough to take in part of the neighbours' states, so its weight at the Fermi level can be too high."], "structure": {"cell": {"a": 4.221, "b": 4.536, "c": 12.083}, "sites": [["Sr", "2a", 0, 0, 0], ["Mg", "2b", 0, 0.5, 0.2537], ["Ag", "2a", 0, 0, 0.6043], ["Ag", "2b", 0, 0.5, 0.7545], ["Ga", "2a", 0, 0, 0.3874]], "relaxed_in": "r²SCAN", "starting_structure": "a calculated one from the Alexandria database"}, "values": {"filled_shells": {"Ag 4d": {"electrons_per_atom": 9.9, "centre_eV": -5.09, "lower_mark_eV": -5.7, "upper_mark_eV": -4.3}, "Ga 4s": {"electrons_per_atom": 1.6, "centre_eV": -6.21, "lower_mark_eV": -7.7, "upper_mark_eV": -1.9}, "Ga 4p": {"electrons_per_atom": 3.1, "centre_eV": -1.93, "lower_mark_eV": -5.0, "upper_mark_eV": -0.3}}, "states_at_the_fermi_level_per_eV_per_atom": 0.53, "mean_states_per_eV_per_atom_in_ranges_from_the_fermi_level": {"−1.5 to 0 eV": 0.42, "−0.3 to 0 eV": 0.49, "0 to 0.3 eV": 0.54, "0 to 1.5 eV": 0.45}, "shares_at_the_fermi_level_percent": {"Ga 4p": 37, "Sr 4d": 27, "Ag 4d": 4, "Ga 4s": 2, "the rest": 30}, "states_at_the_fermi_level_per_eV_per_atom_of_its_element": {"Sr 4d": 0.71, "Ag 4d": 0.052, "Ga 4s": 0.051, "Ga 4p": 0.97}}, "ground_state": {"method": "r²SCAN", "program": "our DFT code", "energy_above_hull_meV_per_atom": 82, "magnetic_order": "none"}, "notes_on_the_results": {"notes": ["Within 1.5 eV of the Fermi level the density of states, per eV and atom and averaged over about 0.1 eV, is highest (0.54) at +0.15 eV. It stays above half of that from −1.58 to +1.48 eV, which reaches beyond those 1.5 eV. Within 1.5 eV of the Fermi level it is lowest (0.26) at the upper end of that range."]}, "run_times": {"this_property": ["Our DFT code, r²SCAN single point with density of states, 2 runs (5 atoms, 9×9×9 k-mesh, 17×17×17 k-mesh for the density of states): 36 to 37 s each on 16 vCPUs (AMD EPYC).", "Of these, the runs added for the analysis of the shells (methods run: r²SCAN) used 9.9 vCPU-minutes.", "Of these, the runs added for the analysis of the Fermi level (methods run: r²SCAN) used 9.6 vCPU-minutes.", "A calculation may also rest on runs that weren't added for it."]}}